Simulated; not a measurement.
{"property": "segregation of a dopant, solute or vacancy to a planar fault", "host": "Ru", "host_structure": "fcc", "fault": "intrinsic stacking fault on (1 1 1)", "guest": "Ir on a site of Ru", "series": ["Guests on sites of Ru at the intrinsic stacking fault on (1 1 1) in fcc Ru"], "definition": "A segregation energy is that of the cell with the guest at a site, less that with it at the reference, 12.0 Å from the fault's middle. A negative one means that the fault binds the guest.", "method": "r²SCAN in VASP 6.6.1, with plane waves and PAW, in a fixed periodic cell of 132 sites, in which the faults lie 24 Å apart and the guest 9.3 Å from its images. The learned potential PET-MAD, which knows no charge, relaxed 15 starts, with the guest or its neighbours pushed off each site. r²SCAN relaxed every atom, from each ideal site, with no shake to break a start's symmetry. It took the PAW files Ru and Ir_sv_GW, and our own optimiser moved the atoms. Any Bader charges are critic2's, on VASP's grid, and any moments are within the PAW spheres. The plane waves had a cutoff of 400 eV, with Gaussian smearing of 0.2 eV, and energies are taken to zero width. It was relaxed on 4×4×1 k-points, and its energy is on 7×7×2. Each final structure was run with and without spin, on the coarser mesh, and the lower state kept. PBEsol and RPBE repeated the main sites as single points on r²SCAN's structures, at 400 and 400 eV. The structures were scaled by 0.993 for PBEsol and 1.009 for RPBE, which brings the pure host to that functional's own volume. There is no spin–orbit coupling, and no vibration or temperature. Neighbours are listed out to 3.27 Å, or to 1.22 times the nearest one's distance if that is more. The clean fault's and the perfect crystal's values are from smaller cells, with their own meshes and cutoffs.", "known_errors": "No segregation energy has been checked directly. The changes that they imply in an intrinsic fault's energy missed their check against four measured alloys of Cu and Ag, with 5 to 10% of solute: all fell, as measured, but the median error was 75% (8 mJ/m²), and the three of Cu fell too far. Wider or longer cells, or denser k-meshes, moved the energies of ten substitutional solutes in nonmagnetic elemental metals by 0.005 eV (5%) on average, and at most by 0.02. Larger cells weren't tried in compounds. A search with three times the starts and no symmetry changed one of 13 cases drawn at random, none of them an interstitial, by over 0.01 eV. That was Ni in TiN, by 0.06, which can leave its site in several directions. A metal's expansion is an estimate, corrected by the finer mesh's stress and a guessed stiffness, and can differ by 0.05 Å from its relaxed structure's. Any checks and tests that are quoted were made in another program, our DFT code, on like cells. On six nonmagnetic solutes in metals, the two programs' segregation energies differed on average by 0.005 eV (6%) in r²SCAN, and 0.006 (9%) in PBEsol and RPBE.", "segregation_energy_on_the_site_nearest_the_fault's_middle_eV": {"r2SCAN": 0.182, "PBEsol": 0.18, "RPBE": 0.167}, "agreement": "The methods agree on the sign. They span 0.015, or 9% of their mean size.", "lowest_site_near_the_fault": {"height_ang": -5.43, "segregation_energy_eV": {"r2SCAN": -0.001, "PBEsol": -0.001, "RPBE": -0.002}}, "sites": [{"height_ang": -1.05, "segregation_energy_eV": {"r2SCAN": 0.182, "PBEsol": 0.18, "RPBE": 0.167}, "r2SCAN": {"without_the_guest": {"stacking": "hexagonal", "neighbours_ang": "3 Ru at 2.614, 3 Ru at 2.658, 6 Ru at 2.677"}, "neighbours_ang": "3 Ru at 2.632, 3 Ru at 2.665, 6 Ru at 2.684", "move_off_the_site_ang": 0.01, "bader_charge_e": -0.3, "segregation_on_the_coarser_mesh_eV": 0.19}}, {"height_ang": -3.22, "segregation_energy_eV": {"r2SCAN": 0.052, "PBEsol": 0.053, "RPBE": 0.046}, "r2SCAN": {"without_the_guest": {"stacking": "cubic", "neighbours_ang": "3 Ru at 2.658, 6 Ru at 2.677, 3 Ru at 2.696"}, "neighbours_ang": "3 Ru at 2.672, 6 Ru at 2.688, 3 Ru at 2.699", "move_off_the_site_ang": 0.01, "bader_charge_e": -0.4, "segregation_on_the_coarser_mesh_eV": 0.06}}, {"height_ang": -5.43, "segregation_energy_eV": {"r2SCAN": -0.001, "PBEsol": -0.001, "RPBE": -0.002}, "r2SCAN": {"without_the_guest": {"stacking": "cubic", "neighbours_ang": "3 Ru at 2.666, 6 Ru at 2.677, 3 Ru at 2.696"}, "neighbours_ang": "3 Ru at 2.681, 6 Ru at 2.688, 3 Ru at 2.700", "move_off_the_site_ang": 0.01, "bader_charge_e": -0.4, "segregation_on_the_coarser_mesh_eV": -0.005}}, {"height_ang": -9.79, "segregation_energy_eV": {"r2SCAN": -0.008}, "r2SCAN": {"without_the_guest": {"stacking": "cubic", "neighbours_ang": "9 Ru at 2.676, 3 Ru at 2.682"}, "neighbours_ang": "9 Ru at 2.687, 3 Ru at 2.693", "move_off_the_site_ang": 0.0, "bader_charge_e": -0.4, "segregation_on_the_coarser_mesh_eV": -0.012}}, {"height_ang": -11.97, "role": "the reference", "stands_at_eV": 0.0, "r2SCAN": {"without_the_guest": {"stacking": "cubic", "neighbours_ang": "12 Ru at 2.676"}, "neighbours_ang": "12 Ru at 2.687", "move_off_the_site_ang": 0.0, "bader_charge_e": -0.4}}], "change_in_the_fault's_energy_for_each_percent_of_those_sites_mJ_per_m2": {"about": "It's an estimate for dilute guests spread at random, with no segregation. One part sums the energies on the 6 atomic planes of Ru nearest the fault, and is uncertain by about 1.2, from the reference alone. The other is from the fault's own stress, as each per cent changes the lattice by +0.015%, taken as alike along all axes.", "r2SCAN": 10.9, "its_parts": {"from_the_sites": 12.0, "from_the_lattice": -1.1}}, "relaxation_volume_at_the_reference_from_the_cell's_pressure_r2SCAN_ang3": 0.6, "clean_fault_r2SCAN": {"energy_mJ_per_m2": -605, "expansion_along_the_normal_ang": -0.1, "volume_for_each_site_ang3": 13.51}, "perfect_crystal_r2SCAN": {"space_group": "Fm-3m (225)", "unstrained_cell_to_which_the_indices_refer": {"a_ang": 3.786, "b_ang": 3.786, "c_ang": 3.786, "alpha": 90.0, "beta": 90.0, "gamma": 90.0}, "bulk_modulus_at_fixed_shape_and_sites_GPa": 333}, "structures_r2SCAN": {"about": "The atoms are those nearest the guest, in Å from it, with z along the fault's normal.", "cell_ang": [[8.031, -4.637, 0.0], [0.0, 9.273, 0.0], [0.0, 0.0, 23.945]], "at_a_height_of_-1.05_ang": ["Ir 0.000 0.000 0.000", "Ru 1.341 0.774 2.128", "Ru 0.000 -1.549 2.128", "Ru -1.341 0.774 2.128", "Ru 1.347 0.777 -2.165", "Ru 0.000 -1.555 -2.165", "Ru -1.347 0.777 -2.165", "Ru 1.342 2.324 0.010", "Ru 2.684 0.000 0.010", "Ru -1.342 -2.325 0.010", "Ru 1.342 -2.325 0.010", "Ru -2.684 0.000 0.010", "Ru -1.342 2.324 0.010", "Ru -2.678 -1.546 2.121", "Ru 2.678 -1.546 2.121", "Ru 0.000 3.093 2.121", "Ru -2.683 -1.549 -2.154", "Ru 2.683 -1.549 -2.154", "Ru 0.000 3.097 -2.154", "Ru 0.000 0.000 4.288", "Ru 1.339 -3.864 2.120", "Ru -2.677 3.091 2.120", "Ru 1.339 -3.864 -2.154", "Ru -2.677 3.092 -2.154", "Ru -1.340 -0.774 -4.360", "Ru 0.000 1.547 -4.360", "Ru 1.340 -0.774 -4.360", "Ru 4.015 2.318 0.011", "Ru 0.000 -4.636 0.011", "Ru -4.015 2.318 0.011"], "at_the_reference": ["Ir 0.000 0.000 0.000", "Ru 1.344 0.776 -2.193", "Ru -1.344 -0.776 2.193", "Ru 1.344 -0.776 2.193", "Ru 0.000 -1.551 -2.193", "Ru 0.000 1.551 2.193", "Ru -1.344 0.776 -2.193", "Ru 1.343 2.327 0.000", "Ru 2.687 0.000 0.000", "Ru -1.343 -2.327 0.000", "Ru 1.343 -2.327 0.000", "Ru -2.687 0.000 0.000", "Ru -1.343 2.327 0.000", "Ru 2.679 1.547 2.186", "Ru -2.679 -1.547 -2.186", "Ru 0.000 -3.094 2.186", "Ru 2.679 -1.547 -2.186", "Ru -2.679 1.547 2.186", "Ru 0.000 3.094 -2.186", "Ru -4.013 -0.772 2.185", "Ru 2.675 3.090 -2.185", "Ru -2.675 -3.090 2.185", "Ru 4.013 0.772 -2.185", "Ru -1.338 -3.862 -2.185", "Ru 2.675 -3.090 2.185", "Ru 1.338 -3.862 -2.185", "Ru 4.013 -0.772 2.185", "Ru -4.013 0.772 -2.185", "Ru -1.338 3.862 2.185", "Ru -2.675 3.090 -2.185"]}, "run_times": ["r²SCAN relaxation of the perfect crystal, in VASP (1 atoms): 294 s on 16 vCPUs (AMD EPYC).", "r²SCAN relaxation of a fault, with single points of it and of the perfect crystal, in VASP (11 atoms): 1,839 s on 32 vCPUs (AMD EPYC).", "a search of a guest's sites and forms on the learned potential PET-MAD (132 atoms): 55 s on 16 vCPUs (AMD EPYC).", "r²SCAN runs of the wide cell without a guest, in VASP, 2 runs (132 atoms): 5,205 to 8,462 s each on 32 vCPUs (AMD EPYC).", "r²SCAN relaxation and single point of a guest at one site, in VASP, 5 runs (132 atoms): 4,604 to 10,530 s each on 32 vCPUs (AMD EPYC).", "PBEsol search for the perfect crystal's volume, in VASP (1 atoms): 49 s on 16 vCPUs (AMD EPYC).", "PBEsol single points on r²SCAN's structures, in VASP, 4 runs (132 atoms): 3,215 to 3,495 s each on 32 vCPUs (AMD EPYC, Intel Xeon).", "RPBE search for the perfect crystal's volume, in VASP (1 atoms): 65 s on 16 vCPUs (AMD EPYC).", "RPBE single points on r²SCAN's structures, in VASP, 4 runs (132 atoms): 3,436 to 4,293 s each on 32 vCPUs (AMD EPYC)."]}